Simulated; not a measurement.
{"formula": "SrAg3Sb2", "space_group": "C2/m", "property": "Bader charges", "method": {"name": "r²SCAN+rVV10, with Bader's analysis of the density", "program": "our DFT code", "known_error": "In our tests on over 100 crystals, our DFT code's and VASP's mean charges of an element differed by 0.01 e in the median, and by about 0.3 e at most, in perchlorates, where our DFT code's match a calculation with all the electrons."}, "notes": ["Sites are numbered by element in the order of the structure's list, and are given only where an element's atoms differ by 0.05 e or more.", "A Bader charge is not an oxidation state: in a salt it's usually smaller, and in an alloy it also counts how the atoms share the space.", "Our own script averages the atoms' charges, and gives any maximum of the density on a bond between two like atoms of a non-metal or metalloid to those atoms.", "Electrons between the atoms, as in an electride, count as an atom's unless the density has a maximum there.", "The values leave out spin–orbit coupling."], "structure": {"cell": {"a": 17.401, "b": 4.552, "c": 8.172, "beta": 115.38}, "sites": [["Sr", "4i", 0.1402, 0, 0.0631], ["Ag", "4i", 0.0537, 0, 0.4062], ["Ag", "4i", 0.3054, 0, 0.5346], ["Ag", "4i", 0.4042, 0, 0.3347], ["Sb", "4i", 0.2047, 0, 0.7253], ["Sb", "4i", 0.4786, 0, 0.8076]], "relaxed_in": "r²SCAN+rVV10", "starting_structure": "a calculated one from the Alexandria database"}, "values": {"mean_charges_e": {"Sr": 1.43, "Ag": -0.08, "Sb": -0.59}, "charges_of_unlike_sites_e": {"Sb1": -0.63, "Sb2": -0.56}, "mean_basin_volumes_Å3": {"Sr": 20.5, "Ag": 20.5, "Sb": 32.0}}, "ground_state": {"method": "r²SCAN+rVV10", "program": "our DFT code", "energy_above_hull_meV_per_atom": 36, "magnetic_order": "none"}, "run_times": {"this_property": ["Our DFT code, r²SCAN+rVV10 single point with Bader charges (12 atoms, 384 k-points): 50 s on 16 vCPUs (Intel Xeon)."]}}